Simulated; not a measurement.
{"formula": "Ba2ZnHfSe5", "space_group": "Cmc2_1", "property": "band gap under pressure", "method": {"name": "r²SCAN+rVV10, from cells of slightly less and more volume with the shape and atoms relaxed, at 0 K", "program": "dft", "known_error": "In our tests of r²SCAN on nine mostly stiff crystals without moments, the gap's dE/d ln V was on average 1.0 eV from the measured one and its dE/dP 7 meV per GPa, though a soft crystal's error per GPa can be many times that."}, "notes": ["The slopes leave out spin–orbit coupling, which can change them."], "caution": "The crystal's structure or ground state is in some doubt; see the notes after the results.", "values": {"gap_slope_with_pressure_meV_per_GPa": -50.2, "gap_slope_with_log_volume_eV": 2.19, "least_direct_gap_slope_with_log_volume_eV": 1.81, "hydrostatic_bulk_modulus_GPa": 43.7}, "structure": {"cell": {"a": 4.105, "b": 18.582, "c": 13.037}, "sites": [["Ba", "4a", 0, 0.1139, 0], ["Ba", "4a", 0, 0.1268, 0.3773], ["Zn", "4a", 0, 0.4418, 0.2464], ["Hf", "4a", 0, 0.2077, 0.6736], ["Se", "4a", 0, 0.0614, 0.6432], ["Se", "4a", 0, 0.2886, 0.0381], ["Se", "4a", 0, 0.305, 0.3138], ["Se", "4a", 0, 0.3469, 0.6855], ["Se", "4a", 0, 0.4995, 0.4084]], "relaxed_in": "r²SCAN+rVV10", "starting_structure": "a calculated one from the Alexandria database"}, "ground_state": {"method": "r²SCAN+rVV10", "program": "dft", "energy_above_hull_meV_per_atom": 29, "band_gap_eV": 0.98, "band_gap_with_spin_orbit_eV": 0.88, "magnetic_order": "none"}, "notes_on_the_results": {"notes": ["With 2% less and more volume (steps of 0.02 in ln V), and the shape and atoms relaxed, the pressure changes by +0.92 and −0.83 GPa, which is a bulk modulus of 43.7 GPa. Each 1% of volume changes a by 0.20%, b by 0.48% and c by 0.31%.", "The r²SCAN+rVV10 gap changes by −46 meV when squeezed and by +42 meV when stretched, so dE/d ln V is 2.19 eV and dE/dP is −50.2 meV per GPa.", "The least direct gap changes by −38 meV when squeezed and by +35 meV when stretched, so its dE/d ln V is 1.81 eV and its dE/dP is −41.6 meV per GPa.", "The remaining notes are on the crystal's structure and ground state.", "At its size, the gap in r²SCAN+rVV10 is typically 20 to 40% too narrow, by our tests, and can be under half the real one."]}, "run_times": {"this_property": ["r²SCAN+rVV10 relaxation in a fixed cell, 6 runs (18 atoms, 80 k-points): from 62 s (3 steps) to 1.9 min (5 steps) on 16 vCPUs (Intel Xeon), summing to 7.9 min.", "r²SCAN+rVV10 single point with band energies, 3 runs (18 atoms, bands at 54 k-points): from 25 s (20 k-points) to 61 s (80 k-points) on 16 vCPUs (Intel Xeon), summing to 2.2 min.", "Together these used 2.7 vCPU-hours."]}}